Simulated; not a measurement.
{"formula": "Y2AgAl", "space_group": "Pmma", "property": "Bader charges", "method": {"name": "r²SCAN, with Bader's analysis of the density", "program": "our DFT code", "known_error": "In our tests on over 100 crystals, our DFT code's and VASP's mean charges of an element differed by 0.01 e in the median, and by about 0.3 e at most, in perchlorates, where our DFT code's match a calculation with all the electrons."}, "notes": ["Sites are numbered by element in the order of the structure's list, and are given only where an element's atoms differ by 0.05 e or more.", "A Bader charge is not an oxidation state: in a salt it's usually smaller, and in an alloy it also counts how the atoms share the space.", "Our own script averages the atoms' charges, and gives any maximum of the density on a bond between two like atoms of a non-metal or metalloid to those atoms.", "Electrons between the atoms, as in an electride, count as an atom's unless the density has a maximum there."], "values": {"mean_charges_e": {"Y": 1.48, "Ag": -1.56, "Al": -1.4}, "charges_of_unlike_sites_e": {"Y1": 1.42, "Y2": 1.54}, "mean_basin_volumes_Å3": {"Y": 17.5, "Ag": 30.3, "Al": 29.5}}, "structure": {"cell": {"a": 5.118, "b": 3.583, "c": 10.339}, "sites": [["Y", "2e", 0.25, 0, 0.1173], ["Y", "2e", 0.25, 0, 0.62], ["Ag", "2f", 0.25, 0.5, 0.3551], ["Al", "2f", 0.25, 0.5, 0.8649]], "relaxed_in": "r²SCAN", "starting_structure": "a calculated one from the Alexandria database"}, "ground_state": {"method": "r²SCAN", "program": "our DFT code", "energy_above_hull_meV_per_atom": 11, "magnetic_order": "none"}, "run_times": {"this_property": ["Our DFT code, r²SCAN single point with Bader charges (8 atoms, 448 k-points): 22 s on 4 vCPUs (AMD EPYC)."]}}